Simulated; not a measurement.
{"title": "Selective deposition: InCp [(cyclopentadienyl)indium] on a layer of the inhibitor aniline on amorphous HfO₂ with 6.7 OH per nm²", "layer": {"each_molecule_binds_by": "aniline + OH* → C₆H₆N* + H₂O", "molecules_in_the_full_cell": 5, "molecules_per_nm2": 4.2, "note": "The layer is taken as given here, whether or not it would form and last at a process's temperature."}, "notation": "A star marks what is bound to the surface, and an inhibitor's group is written as its formula in square brackets.", "series": [{"series": "Selective deposition: InCp [(cyclopentadienyl)indium] on a layer of aniline on each surface", "what_changes": "the surface"}, {"series": "Selective deposition: each precursor on a layer of aniline on amorphous HfO₂ with 6.7 OH per nm²", "what_changes": "the precursor"}, {"series": "Selective deposition: InCp [(cyclopentadienyl)indium] on a layer of each inhibitor on amorphous HfO₂ with 6.7 OH per nm²", "what_changes": "the inhibitor"}], "method": {"slab": "The slab was cut from a glass that the learned potential PET-MAD-S 1.6 quenched from the melt, and that r²SCAN+rVV10 relaxed to zero stress. Its lower part is held, and carries three split water molecules. That potential placed the water, and annealed the slab, and r²SCAN+rVV10 then chose among several forms. Learned potentials proposed the layer's packing. For this record DFT relaxed all but the 49 held atoms of the slab's 160 (Hf₂₈C₃₀H₃₉N₅O₅₈), in a periodic cell of 11.05 by 10.82 Å at 92° (1.19 nm²) that is 32.5 Å high. Those atoms and that height are the full layer's.", "dft": "Plane-wave PAW DFT, with a cutoff of 540 eV (around which the plane waves fade out), the Γ point alone, Gaussian smearing of 0.01 eV and a dipole correction. Each gas is one molecule in a box, at the same cutoff. Structures were converged on r²SCAN+rVV10's own forces, to 0.05 eV/Å, or at worst 0.1, unless a doubt says otherwise, by our optimiser, in which a learned potential only chooses the next point. Each energy is then a single point with a search for lower electronic states, magnetic ones included. The values in HSE06-D3(BJ), optB88-vdW, rev-vdW-DF2 and ωB97M-V are such single points on r²SCAN+rVV10's structures, and not those methods' own minima or saddles.", "search": "The structures were proposed by the potential PET-MAD (PET-MAD-S 1.6, learned from r²SCAN without spin), with D3(BJ) added. For binding, the whole precursor was dropped on the layer from up to 32 starts, and the lowest were briefly annealed with the layer. A reaction's own start counts as bound too, unless the potential's way in to it has a hump that would hinder it. A lower start behind such a hump is noted, or listed as a reaction if it binds by over 1.8 eV. Each search's energies count from the lowest, in DFT, of a few forms of the layer alone, among them any lower one that it had itself made. These reactions were searched, unless a note says otherwise: the sort that is fastest on the clean face and up to two others, at the roomiest places that the layer leaves, and the likeliest of a few sorts of attack on the inhibitor. For each, the precursor was lowered into the layer from up to 32 starts, held with its bonds half made, and annealed. The lowest structures were climbed to saddles, or scanned along those bonds. Where the top was low, the precursor was also drawn back out by stages, to look for a higher point on its way in. DFT then converged the best path's top and its products, but didn't follow the path between them. A saddle has a negative curvature in DFT along the reacting bonds, and may have soft unstable motions besides. Where none was reached, the top is a structure that springs held, without the springs' energy, which can lie above or below the true saddle. Where the way in has a top too, the values are for the one whose free energy at 500 K is estimated to be higher, and each rate takes whichever is higher by its own method and temperature. A second learned potential also annealed some of the best structures, and its structure is used where DFT found that clearly lower. A lower pose or path, or another reaction altogether, may exist.", "states": "All of these are r²SCAN+rVV10's, unless a key names another method. An atom's number is its place in the cell, and a bonded neighbour is any atom within about 1.3 times the sum of the covalent radii, which at a saddle can be a mere contact. Energies count from the surface before the step, with any arriving gas far away. A slab's gap and edges are those of the whole thin slab at its k-points, surface states and underside included, so they aren't the material's own. The dipole is the whole cell's, and is positive where its positive end is on top. The room above a site is the mean distance to the inhibitors' nearest heavy atom from points 1.5, 3 and 4.5 Å above it, each counted up to 6 Å. Positions are those of the precursor and the atoms that hold it, with the vacuum along +z.", "rates": "Rates are by transition-state theory, from each named method's energies on r²SCAN+rVV10's structures, with a value for each temperature. The spread is the range of the methods' logarithms. rev-vdW-DF2 and optB88-vdW are close kin, so their agreement shows little. Gases are ideal, with their translation, rigid rotation, symmetry number and spin. Calculated vibrations are r²SCAN+rVV10's harmonic ones, of the whole molecule and of the surface's light atoms that it engages. A small imaginary one counts as real, and any under 50 cm⁻¹ is raised to that. Estimated vibrations come from a rule of ours, which turns a gas's rigid motions into soft vibrations and is fitted to calculated ones, so their prefactors are only typical ones. On 919 calculated states, most of them outside that fit, it misses the free energy's thermal part by 12% on average (about 13-fold in a rate at 280 °C), and by far more with bulky ligands, so it's shifted to match a like calculated state where there is one. For a bulky precursor that is bonded or reacting on an insulator's layer, that shift instead comes from fits of ours to how tightly its structure is held, made on about 4,000 calculated states. With each face left out in turn, they miss those states' thermal part by 5% on average (about threefold in a rate at 250 °C). They're less sure in the most crowded states, and at a top that is no saddle. Every site is taken to cover 0.2 nm², to match the calculated one, to ignore its neighbours and to trap each molecule that strikes it while it's empty. Desorption follows from that by detailed balance. “At once” marks a constant over kT/h, about 10¹³ s⁻¹, where this theory fails and no spread is given. A reaction's rate is how fast an unreacted site is converted for good, if that were its only reaction. A product can fall back until its by-product leaves, or until a further step uses it up, which is assumed to take a second. Only the time that a site spends unreacted is counted, so a rate can exceed that step's. The rate includes the wait for a molecule, so it can't exceed the collisions, and methods that all reach that limit may still differ on the barrier. Tunnelling, other conformers and a weakly bound molecule's free gliding are left out, so the spread isn't the whole error. These are single steps on an ideal face, and not rates of growth."}, "known_errors": ["This method's transition states missed our check against measurements: r²SCAN+rVV10 put 18 of 19, mostly of small molecules on silicon and metals, lower against the gas than experiments do, and was off by 0.38 eV on average (76% of their mean size, or 3.7 decades in a rate at 250 °C), and rev-vdW-DF2 by 0.30 eV (59%). A second check judged r²SCAN+rVV10's mean errors by pass marks that we fixed beforehand. Its measurements are mostly of small molecules, and its desorptions mostly of weakly bound ones, near 200 K. The 55 free-energy barriers to desorption from metals were 22% off, mostly too high, which passes, but is no better than guessing one value for all (rev-vdW-DF2 was 30% off, mostly too low, and misses). Without Au and Ag r²SCAN+rVV10's error is 32%, which would miss. The 31 on bare oxides and graphite were 18% off, which passes (rev-vdW-DF2 was 29% off, and misses). The 20 prefactors of desorption were 1.5 decades off, mostly too high, which only just passes, but is no better than guessing one value for all. The 16 free-energy barriers to a first reaction on metals were 26% off, mostly too low, which misses (rev-vdW-DF2 was 26% off, mostly too low, and misses). The 14 free-energy barriers to a layer's decomposition on metals were 51% off, mostly too high, which misses, and is no better than guessing one value for all (rev-vdW-DF2 was 50% off, and misses). The worst was four times too high, in a perfect layer that left its fragments no free site, and 3 more layers gave no value. The 10 chances that a precursor reacts at a collision were 4.2 decades off, too high in 8, which misses, and is no better than guessing one value for all (rev-vdW-DF2 was 4.0 decades off, too high in 8, and misses). About half of those references are our estimates from the dose that saturates a face, whereas the calculation is for its best site. The 12 chances that H₂ or CH₄ reacts at a collision with a metal were 1.6 decades off, too high in 12, which passes (rev-vdW-DF2 was 1.0 decades off, too high in 10, and passes). The 43 full layers' densities were 27% off, which misses. On metals the outcome was right for 42 of 43 molecules that react on heating, and 18 of 27 that leave whole, which misses. Another 5 of its slowest cases hadn't ended. No rate was checked for a precursor of Mo, Ru or Hf, on a native oxide, or for any precursor on a layer.", "The layer is one packing in a small periodic cell, on an ideal slab, and a missing molecule repeats in every cell. A real layer has a range of gaps, and boundaries and dirt, and can spread aside to make room. A co-reactant can also change it, as by hydrolysing a silane's remaining ligands. So these numbers don't say whether a real film grows. No barrier in a layer has been checked against a measurement.", "Forty cases on layers were searched again, from another seed and with twice the effort. In r²SCAN+rVV10, 76 bound states moved by 0.06 eV on average (5% of the binding), and three were lower by 0.2 to 0.9 eV. 126 reactions' tops moved by 0.15 eV (13% of their mean distance from the gas's level): 12 were lower by 0.2 to 1.3 eV, and 14 higher by 0.2 to 1.0. So the fastest rate at 250 °C moved over a hundredfold on 17 of 75 faces. Both searches share their potentials and their rules for sites, and can miss the same path.", "Outside the rates, energies are electronic ones, extrapolated to no smearing, with no zero-point, thermal or entropy terms and no spin–orbit coupling. They hold for this slab and coverage, and the slab's size wasn't varied for this case.", "These are calculated steps on ideal slabs, and no forecast of whether or where a film grows, even where the methods agree. A rule that we built on such steps called 22 of 50 published cases of selective deposition rightly (44%), where always saying “no selectivity” gets 25."], "doubts": ["This is one patch of 1.2 nm² of one glass, whose sites differ from each other and from other patches'."], "on_the_full_layer": {"the_layer_alone": {"room_above_the_roomiest_site_Å": 2.8, "gap_eV": {"r²SCAN+rVV10": 2.84, "HSE06-D3(BJ)": 3.63}, "band_edges_from_the_vacuum_eV": {"r²SCAN+rVV10": {"highest_filled": -4.64, "lowest_empty": -1.8}, "HSE06-D3(BJ)": {"highest_filled": -5.01, "lowest_empty": -1.38}}, "dipole_e_Å": 0.19}, "binding": {"value": {"quantity": "adsorption energy of the whole precursor, which is negative where it binds", "eV": {"r²SCAN+rVV10": -0.49, "HSE06-D3(BJ)": -0.51, "optB88-vdW": -0.57, "rev-vdW-DF2": -0.41, "ωB97M-V": -0.55}, "agreement": "The slab's 5 methods with dispersion agree on the sign, and span 0.16 eV, or 33% of r²SCAN+rVV10's value."}, "held_by": "no bond or hydrogen bond, going by distances", "shortest_distances_Å": {"its C to an inhibitor's H": 2.69}, "height_of_its_In_above_the_undisturbed_layer's_highest_heavy_atom_Å": 2.2, "bader_charge_of_the_bound_molecule_e": 0.01}, "reactions": [{"sort": "exchange of its C₅H₅ with the face's O–H", "equation": "O–H* + InCp → O–In* + CpH", "outcome": "DFT converged a saddle, which in the learned potential leads from the whole precursor to the products. On the way in between the inhibitors, the potential found no hump that lay above both its own top of the reaction and a level 1.1 eV under the gas.", "values": [{"quantity": "energy of the saddle, from the layer and the gas apart", "eV": {"r²SCAN+rVV10": 1.56, "HSE06-D3(BJ)": 1.48, "optB88-vdW": 1.44, "rev-vdW-DF2": 1.68, "ωB97M-V": 1.68}, "agreement": "The slab's 5 methods with dispersion agree on the sign, and span 0.24 eV, or 15% of r²SCAN+rVV10's value."}, {"quantity": "barrier, from the bound precursor to the saddle", "eV": {"r²SCAN+rVV10": 2.05, "HSE06-D3(BJ)": 1.99, "optB88-vdW": 2.01, "rev-vdW-DF2": 2.09, "ωB97M-V": 2.23}, "agreement": "The slab's 5 methods with dispersion span 0.24 eV, or 12% of r²SCAN+rVV10's value."}, {"quantity": "that top less the same reaction's on the clean face, each from its own reactants apart, in its own cell and at its own best site, which needn't be the same one", "eV": {"r²SCAN+rVV10": 1.66, "HSE06-D3(BJ)": 1.56, "optB88-vdW": 1.58, "rev-vdW-DF2": 1.68, "ωB97M-V": 1.52}, "agreement": "The slab's 5 methods with dispersion agree on the sign, and span 0.16 eV, or 10% of r²SCAN+rVV10's value."}, {"quantity": "reaction energy with all the products on the surface, from the layer and the gas apart", "eV": {"r²SCAN+rVV10": -0.17, "HSE06-D3(BJ)": -0.41, "optB88-vdW": -0.45, "rev-vdW-DF2": -0.2, "ωB97M-V": -0.29}, "agreement": "The slab's 5 methods with dispersion agree on the sign, and span 0.28 eV, or 165% of r²SCAN+rVV10's value."}, {"quantity": "reaction energy with its last product in the gas, from the layer and the gas apart", "eV": {"r²SCAN+rVV10": 0.14, "HSE06-D3(BJ)": -0.05, "optB88-vdW": -0.05, "rev-vdW-DF2": 0.08, "ωB97M-V": 0.06}, "agreement": "The slab's 5 methods with dispersion disagree on the sign, and span 0.19 eV, or 136% of r²SCAN+rVV10's value."}], "notes": ["HSE06-D3(BJ)'s values are less sure, since the program warned of the reaction's top and the products on the surface (dispersion reference change)."], "states": [{"state": "the reaction's top", "energy_eV": 1.56, "lengths_Å": {"H93–C163": 1.46, "In161–O92": 2.87, "O92–H93": 1.2, "In161–C162": 2.56, "In161–C163": 3.11, "In161–C164": 3.93, "In161–C165": 3.96, "In161–C166": 3.19}, "height_of_its_In_above_the_undisturbed_layer's_highest_heavy_atom_Å": -4.7, "bonded_neighbours_Å": {"O92": "H93 1.20, Hf55 2.10, Hf78 2.13", "H93": "O92 1.20", "In161": "C162 2.56, Hf78 3.58", "C163": "H168 1.09, C164 1.43, C162 1.45"}, "bader_charges_e": {"O92": -1.32, "H93": 0.45, "In161": 0.71, "C163": -0.23}, "gap_eV": {"r²SCAN+rVV10": 2.5, "HSE06-D3(BJ)": 3.18}, "dipole_e_Å": 0.3}, {"state": "the products on the surface", "energy_eV": -0.17, "lengths_Å": {"H93–C163": 1.1, "In161–O92": 2.23, "O92–H93": 5.31, "In161–C162": 4.92, "In161–C163": 4.27, "In161–C164": 5.14, "In161–C165": 5.98, "In161–C166": 5.87}, "height_of_its_In_above_the_undisturbed_layer's_highest_heavy_atom_Å": -3.8, "bonded_neighbours_Å": {"O92": "Hf55 2.06, Hf78 2.09, In161 2.23", "H93": "C163 1.10", "In161": "O92 2.23", "C163": "H168 1.10, H93 1.10, C162 1.49, C164 1.49"}, "bader_charges_e": {"O92": -1.35, "H93": 0.03, "In161": 0.77, "C163": 0.01}, "gap_eV": {"r²SCAN+rVV10": 2.28, "HSE06-D3(BJ)": 3.0}, "dipole_e_Å": 0.32}, {"state": "the surface without what leaves", "energy_eV": 0.14, "lengths_Å": {"In161–O92": 2.24}, "height_of_its_In_above_the_undisturbed_layer's_highest_heavy_atom_Å": -3.8, "bonded_neighbours_Å": {"O92": "Hf55 2.05, Hf78 2.10, In161 2.24", "In161": "O92 2.24"}, "bader_charges_e": {"O92": -1.35, "In161": 0.77}, "gap_eV": {"r²SCAN+rVV10": 2.25, "HSE06-D3(BJ)": 2.96}, "dipole_e_Å": 0.36}], "positions_Å": {"the reaction's top": "Hf55 4.10 4.88 17.06; Hf78 1.89 3.35 15.16; O92 2.59 3.43 17.17; H93 2.35 3.49 18.35; In161 0.24 2.04 18.05; C162 0.70 3.60 20.02; C163 2.10 3.86 19.74; C164 2.83 3.19 20.77; C165 1.95 2.52 21.60; C166 0.63 2.76 21.14; H167 -0.09 4.21 19.62; H168 2.38 4.88 19.46; H169 3.90 3.24 20.91; H170 2.21 1.91 22.44; H171 -0.27 2.36 21.58"}}, {"sort": "an attack at the inhibitor's own N–H", "equation": "[C₆H₅N]H* + InCp → [C₆H₅N]In* + CpH", "outcome": "DFT converged a saddle, which in the learned potential leads from the whole precursor to the products. On the way in between the inhibitors, the potential found no hump that lay above both its own top of the reaction and a level 1.1 eV under the gas.", "values": [{"quantity": "energy of the saddle, from the layer and the gas apart", "eV": {"r²SCAN+rVV10": 1.81, "HSE06-D3(BJ)": 1.85, "optB88-vdW": 1.63, "rev-vdW-DF2": 1.86, "ωB97M-V": 1.84}, "agreement": "The slab's 5 methods with dispersion agree on the sign, and span 0.23 eV, or 13% of r²SCAN+rVV10's value."}, {"quantity": "barrier, from the bound precursor to the saddle", "eV": {"r²SCAN+rVV10": 2.3, "HSE06-D3(BJ)": 2.35, "optB88-vdW": 2.2, "rev-vdW-DF2": 2.27, "ωB97M-V": 2.39}, "agreement": "The slab's 5 methods with dispersion span 0.19 eV, or 8% of r²SCAN+rVV10's value."}, {"quantity": "reaction energy with all the products on the surface, from the layer and the gas apart", "eV": {"r²SCAN+rVV10": 0.8, "HSE06-D3(BJ)": 0.75, "optB88-vdW": 0.58, "rev-vdW-DF2": 0.86, "ωB97M-V": 0.59}, "agreement": "The slab's 5 methods with dispersion agree on the sign, and span 0.28 eV, or 35% of r²SCAN+rVV10's value."}, {"quantity": "reaction energy with its last product in the gas, from the layer and the gas apart", "eV": {"r²SCAN+rVV10": 1.25, "HSE06-D3(BJ)": 1.22, "optB88-vdW": 1.11, "rev-vdW-DF2": 1.25, "ωB97M-V": 1.07}, "agreement": "The slab's 5 methods with dispersion agree on the sign, and span 0.18 eV, or 14% of r²SCAN+rVV10's value."}], "notes": ["HSE06-D3(BJ)'s values are less sure, since the program warned of the reaction's top, the products on the surface and the surface without what leaves (dispersion reference change)."], "states": [{"state": "the reaction's top", "energy_eV": 1.81, "lengths_Å": {"H129–C162": 1.39, "In161–N122": 2.75, "N122–H129": 1.47, "In161–C162": 2.85, "In161–C163": 2.74, "In161–C164": 2.91, "In161–C165": 3.14, "In161–C166": 3.14}, "height_of_its_In_above_the_undisturbed_layer's_highest_heavy_atom_Å": -1.5, "bonded_neighbours_Å": {"N122": "C123 1.40, Hf55 2.11", "H129": "C162 1.39", "In161": "C163 2.74", "C162": "H167 1.09, H129 1.39, C166 1.45, C163 1.46"}, "bader_charges_e": {"N122": -1.39, "H129": 0.29, "In161": 0.72, "C162": -0.21}, "gap_eV": {"r²SCAN+rVV10": 3.02, "HSE06-D3(BJ)": 3.71}, "dipole_e_Å": 0.35}, {"state": "the products on the surface", "energy_eV": 0.8, "lengths_Å": {"H129–C162": 1.1, "In161–N122": 2.33, "N122–H129": 3.63, "In161–C162": 4.12, "In161–C163": 3.36, "In161–C164": 3.8, "In161–C165": 4.71, "In161–C166": 4.88}, "height_of_its_In_above_the_undisturbed_layer's_highest_heavy_atom_Å": -2.1, "bonded_neighbours_Å": {"N122": "C123 1.38, Hf55 2.02, In161 2.33", "H129": "C162 1.10", "In161": "N122 2.33", "C162": "H167 1.10, H129 1.10, C166 1.49, C163 1.49"}, "bader_charges_e": {"N122": -1.47, "H129": 0.04, "In161": 0.67, "C162": 0.01}, "gap_eV": {"r²SCAN+rVV10": 2.92, "HSE06-D3(BJ)": 3.62}, "dipole_e_Å": 0.45}, {"state": "the surface without what leaves", "energy_eV": 1.25, "lengths_Å": {"In161–N122": 2.3}, "height_of_its_In_above_the_undisturbed_layer's_highest_heavy_atom_Å": -2.0, "bonded_neighbours_Å": {"N122": "C123 1.39, Hf55 2.03, In161 2.30", "In161": "N122 2.30, C123 2.70"}, "bader_charges_e": {"N122": -1.47, "In161": 0.66}, "gap_eV": {"r²SCAN+rVV10": 2.97, "HSE06-D3(BJ)": 3.67}, "dipole_e_Å": 0.4}]}], "not_searched": ["The clean face's reaction InCp → In* + C₅H₅* wasn't searched here."], "rates": {"celsius": [150, 250, 350], "gas_pressure_Pa": 10, "log10_collisions_with_a_site_per_second": [4.3, 4.2, 4.2], "the_whole_molecule": {"vibrations": "estimated", "entropy_of_adsorption_J_per_mol_K_at_250_C_and_1_bar": -155, "desorption": {"log10_prefactor_per_second_at_250_C": 16.1, "arrhenius_activation_energy_eV_at_250_C": {"r²SCAN+rVV10": 0.38, "optB88-vdW": 0.46, "HSE06-D3(BJ)": 0.39, "ωB97M-V": 0.44}, "log10_rate_constant_per_second": {"r²SCAN+rVV10": [11.6, 12.5, 13.0], "rev-vdW-DF2": [12.5, "at once", "at once"], "optB88-vdW": [10.6, 11.7, 12.4], "HSE06-D3(BJ)": [11.4, 12.3, 12.9], "ωB97M-V": [10.8, 11.9, 12.5], "spread": [1.9, null, null]}}, "log10_share_of_sites_taken_if_it_did_not_react": {"r²SCAN+rVV10": [-7.3, -8.2, -8.8], "rev-vdW-DF2": [-8.2, -9.0, -9.5], "optB88-vdW": [-6.3, -7.5, -8.2], "HSE06-D3(BJ)": [-7.1, -8.1, -8.7], "ωB97M-V": [-6.5, -7.6, -8.3], "spread": [1.9, 1.5, 1.3]}}, "reactions": [{"equation": "O–H* + InCp → O–In* + CpH", "vibrations": "estimated", "over_its_transition_state_from_the_bound_molecule": {"log10_prefactor_per_second_at_250_C": 11.6, "arrhenius_activation_energy_eV_at_250_C": {"r²SCAN+rVV10": 1.92, "rev-vdW-DF2": 1.97, "optB88-vdW": 1.88, "HSE06-D3(BJ)": 1.86, "ωB97M-V": 2.11}, "log10_rate_constant_per_second": {"r²SCAN+rVV10": [-11.3, -6.9, -3.9], "rev-vdW-DF2": [-11.8, -7.3, -4.3], "optB88-vdW": [-10.8, -6.5, -3.6], "HSE06-D3(BJ)": [-10.6, -6.3, -3.5], "ωB97M-V": [-13.5, -8.7, -5.4], "spread": [2.9, 2.4, 1.9]}}, "log10_reverse_rate_constant_per_second": {"r²SCAN+rVV10": [-8.3, -4.6, -2.1], "rev-vdW-DF2": [-10.2, -6.2, -3.4], "optB88-vdW": [-10.2, -6.2, -3.4], "HSE06-D3(BJ)": [-10.4, -6.3, -3.5], "ωB97M-V": [-11.2, -7.0, -4.1], "spread": [2.9, 2.4, 2.0]}, "desorption_of_its_by_product": {"log10_rate_constant_per_second": {"r²SCAN+rVV10": ["at once", "at once", "at once"], "rev-vdW-DF2": ["at once", "at once", "at once"], "optB88-vdW": [12.5, "at once", "at once"], "HSE06-D3(BJ)": ["at once", "at once", "at once"], "ωB97M-V": ["at once", "at once", "at once"]}}, "log10_chance_that_a_colliding_molecule_reacts_before_it_leaves": {"r²SCAN+rVV10": [-22.8, -19.4, -17.0], "rev-vdW-DF2": [-24.3, -20.6, -18.0], "optB88-vdW": [-21.4, -18.2, -16.0], "HSE06-D3(BJ)": [-22.0, -18.7, -16.4], "ωB97M-V": [-24.3, -20.5, -17.9], "spread": [2.9, 2.4, 2.0]}, "log10_rate_per_site_per_second_if_it_were_the_only_reaction": {"r²SCAN+rVV10": [-18.6, -15.1, -12.8], "rev-vdW-DF2": [-20.1, -16.3, -13.8], "optB88-vdW": [-17.1, -14.0, -11.8], "HSE06-D3(BJ)": [-17.7, -14.4, -12.2], "ωB97M-V": [-20.0, -16.3, -13.7], "spread": [3.0, 2.3, 2.0]}}, {"equation": "[C₆H₅N]H* + InCp → [C₆H₅N]In* + CpH, where the inhibitor's group is in square brackets", "vibrations": "estimated", "over_its_transition_state_from_the_bound_molecule": {"log10_prefactor_per_second_at_250_C": 13.0, "log10_rate_constant_per_second": {"r²SCAN+rVV10": [-12.6, -7.7, -4.4], "rev-vdW-DF2": [-12.3, -7.5, -4.2], "optB88-vdW": [-11.4, -6.8, -3.6], "HSE06-D3(BJ)": [-13.3, -8.2, -4.8], "ωB97M-V": [-13.7, -8.6, -5.1], "spread": [2.3, 1.8, 1.5]}}, "log10_rate_per_site_per_second_if_it_were_the_only_reaction": {"r²SCAN+rVV10": [-19.9, -16.0, -13.2], "rev-vdW-DF2": [-20.5, -16.5, -13.7], "optB88-vdW": [-17.8, -14.2, -11.8], "HSE06-D3(BJ)": [-20.4, -16.3, -13.5], "ωB97M-V": [-20.3, -16.2, -13.5], "spread": [2.7, 2.3, 1.9]}}]}}, "on_the_layer_with_one_molecule_missing": {"the_layer_alone": {"room_above_the_roomiest_site_Å": 2.9, "gap_eV": {"r²SCAN+rVV10": 3.26, "HSE06-D3(BJ)": 4.05}, "band_edges_from_the_vacuum_eV": {"r²SCAN+rVV10": {"highest_filled": -4.84, "lowest_empty": -1.58}, "HSE06-D3(BJ)": {"highest_filled": -5.21, "lowest_empty": -1.16}}, "dipole_e_Å": 0.34}, "binding": {"value": {"quantity": "adsorption energy of the whole precursor, which is negative where it binds", "eV": {"r²SCAN+rVV10": -0.66, "HSE06-D3(BJ)": -0.76, "optB88-vdW": -0.76, "rev-vdW-DF2": -0.5, "ωB97M-V": -0.86}, "agreement": "The slab's 5 methods with dispersion agree on the sign, and span 0.36 eV, or 55% of r²SCAN+rVV10's value."}, "held_by": "no bond or hydrogen bond, going by distances", "shortest_distances_Å": {"its In to an inhibitor's C": 3.21}, "height_of_its_In_above_the_undisturbed_layer's_highest_heavy_atom_Å": -1.8, "bader_charge_of_the_bound_molecule_e": 0.06}, "reactions": [{"sort": "exchange of its C₅H₅ with the face's O–H", "equation": "O–H* + InCp → O–In* + CpH", "outcome": "DFT converged a saddle, which in the learned potential leads from the whole precursor to the products. On the way in between the inhibitors, the potential found no hump that lay above both its own top of the reaction and a level 1.1 eV under the gas.", "values": [{"quantity": "energy of the saddle, from the layer and the gas apart", "eV": {"r²SCAN+rVV10": 0.28, "HSE06-D3(BJ)": 0.17, "optB88-vdW": 0.12, "rev-vdW-DF2": 0.39, "ωB97M-V": 0.32}, "agreement": "The slab's 5 methods with dispersion agree on the sign, and span 0.27 eV, or 96% of r²SCAN+rVV10's value."}, {"quantity": "barrier, from the bound precursor to the saddle", "eV": {"r²SCAN+rVV10": 0.94, "HSE06-D3(BJ)": 0.93, "optB88-vdW": 0.88, "rev-vdW-DF2": 0.88, "ωB97M-V": 1.18}, "agreement": "The slab's 5 methods with dispersion span 0.30 eV, or 32% of r²SCAN+rVV10's value."}, {"quantity": "that top less the same reaction's on the clean face, each from its own reactants apart, in its own cell and at its own best site, which needn't be the same one", "eV": {"r²SCAN+rVV10": 0.38, "HSE06-D3(BJ)": 0.25, "optB88-vdW": 0.26, "rev-vdW-DF2": 0.39, "ωB97M-V": 0.16}, "agreement": "The slab's 5 methods with dispersion agree on the sign, and span 0.23 eV, or 61% of r²SCAN+rVV10's value."}, {"quantity": "reaction energy with all the products on the surface, from the layer and the gas apart", "eV": {"r²SCAN+rVV10": -0.63, "HSE06-D3(BJ)": -0.73, "optB88-vdW": -0.85, "rev-vdW-DF2": -0.5, "ωB97M-V": -0.81}, "agreement": "The slab's 5 methods with dispersion agree on the sign, and span 0.35 eV, or 56% of r²SCAN+rVV10's value."}, {"quantity": "reaction energy with its last product in the gas, from the layer and the gas apart", "eV": {"r²SCAN+rVV10": -0.03, "HSE06-D3(BJ)": -0.09, "optB88-vdW": -0.16, "rev-vdW-DF2": -0.02, "ωB97M-V": -0.12}, "agreement": "The slab's 5 methods with dispersion agree on the sign, and span 0.14 eV."}], "notes": ["HSE06-D3(BJ)'s values are less sure, since the program warned of the reaction's top, the products on the surface and the surface without what leaves (dispersion reference change)."], "states": [{"state": "the reaction's top", "energy_eV": 0.28, "lengths_Å": {"H93–C152": 1.42, "In150–O92": 3.0, "O92–H93": 1.27, "In150–C151": 3.26, "In150–C152": 2.96, "In150–C153": 2.71, "In150–C154": 2.83, "In150–C155": 3.16}, "height_of_its_In_above_the_undisturbed_layer's_highest_heavy_atom_Å": -3.2, "bonded_neighbours_Å": {"O92": "Hf82 2.08, Hf55 2.10", "H93": "none", "In150": "C153 2.71", "C152": "H157 1.09, C151 1.44, C153 1.46"}, "bader_charges_e": {"O92": -1.29, "H93": 0.42, "In150": 0.76, "C152": -0.24}, "gap_eV": {"r²SCAN+rVV10": 3.01, "HSE06-D3(BJ)": 3.72}, "dipole_e_Å": 0.3}, {"state": "the products on the surface", "energy_eV": -0.63, "lengths_Å": {"H93–C152": 1.1, "In150–O92": 2.55, "O92–H93": 2.46, "In150–C151": 3.98, "In150–C152": 3.44, "In150–C153": 3.12, "In150–C154": 3.53, "In150–C155": 4.03}, "height_of_its_In_above_the_undisturbed_layer's_highest_heavy_atom_Å": -3.6, "bonded_neighbours_Å": {"O92": "Hf82 2.02, Hf55 2.03, In150 2.55", "H93": "C152 1.10", "In150": "O81 2.38, O92 2.55", "C152": "H157 1.10, H93 1.10, C151 1.49, C153 1.50"}, "bader_charges_e": {"O92": -1.31, "H93": 0.04, "In150": 0.8, "C152": -0.01}, "gap_eV": {"r²SCAN+rVV10": 2.83, "HSE06-D3(BJ)": 3.56}, "dipole_e_Å": 0.36}, {"state": "the surface without what leaves", "energy_eV": -0.03, "lengths_Å": {"In150–O92": 2.4}, "height_of_its_In_above_the_undisturbed_layer's_highest_heavy_atom_Å": -3.6, "bonded_neighbours_Å": {"O92": "Hf82 2.02, Hf55 2.06, In150 2.40", "In150": "O92 2.40, O81 2.40"}, "bader_charges_e": {"O92": -1.32, "In150": 0.79}, "gap_eV": {"r²SCAN+rVV10": 2.99, "HSE06-D3(BJ)": 3.72}, "dipole_e_Å": 0.35}], "positions_Å": {"the reaction's top": "Hf55 4.09 4.98 17.02; Hf82 1.91 6.76 15.41; O92 2.65 6.48 17.33; H93 1.73 6.12 18.12; In150 0.88 8.50 18.67; C151 0.99 5.66 20.28; C152 0.68 5.55 18.88; C153 -0.60 6.23 18.71; C154 -0.97 6.77 19.93; C155 0.03 6.43 20.90; H156 1.88 5.27 20.75; H157 0.88 4.64 18.31; H158 -1.18 6.26 17.80; H159 -1.86 7.36 20.11; H160 0.03 6.75 21.93"}}, {"sort": "an attack at the inhibitor's own N–H", "equation": "[C₆H₅N]H* + InCp → [C₆H₅N]In* + CpH", "outcome": "DFT converged a saddle, which in the learned potential leads from the whole precursor to the products. On the way in between the inhibitors, the potential found no hump that lay above both its own top of the reaction and a level 1.1 eV under the gas.", "values": [{"quantity": "energy of the saddle, from the layer and the gas apart", "eV": {"r²SCAN+rVV10": 1.13, "HSE06-D3(BJ)": 1.04, "optB88-vdW": 0.91, "rev-vdW-DF2": 1.19, "ωB97M-V": 1.23}, "agreement": "The slab's 5 methods with dispersion agree on the sign, and span 0.32 eV, or 28% of r²SCAN+rVV10's value."}, {"quantity": "barrier, from the bound precursor to the saddle", "eV": {"r²SCAN+rVV10": 1.79, "HSE06-D3(BJ)": 1.8, "optB88-vdW": 1.68, "rev-vdW-DF2": 1.69, "ωB97M-V": 2.09}, "agreement": "The slab's 5 methods with dispersion span 0.41 eV, or 23% of r²SCAN+rVV10's value."}, {"quantity": "reaction energy with all the products on the surface, from the layer and the gas apart", "eV": {"r²SCAN+rVV10": 0.43, "HSE06-D3(BJ)": 0.25, "optB88-vdW": 0.17, "rev-vdW-DF2": 0.43, "ωB97M-V": 0.29}, "agreement": "The slab's 5 methods with dispersion agree on the sign, and span 0.26 eV, or 60% of r²SCAN+rVV10's value."}, {"quantity": "reaction energy with its last product in the gas, from the layer and the gas apart", "eV": {"r²SCAN+rVV10": 0.76, "HSE06-D3(BJ)": 0.6, "optB88-vdW": 0.57, "rev-vdW-DF2": 0.7, "ωB97M-V": 0.67}, "agreement": "The slab's 5 methods with dispersion agree on the sign, and span 0.19 eV, or 25% of r²SCAN+rVV10's value."}], "notes": ["HSE06-D3(BJ)'s values are less sure, since the program warned of the reaction's top (dispersion reference change)."], "states": [{"state": "the reaction's top", "energy_eV": 1.13, "lengths_Å": {"H131–C151": 1.31, "In150–N124": 2.41, "N124–H131": 1.46, "In150–C151": 3.32, "In150–C152": 3.14, "In150–C153": 2.83, "In150–C154": 2.92, "In150–C155": 3.27}, "height_of_its_In_above_the_undisturbed_layer's_highest_heavy_atom_Å": -1.5, "other_changes_among_the_surface's_own_bonds": "Hf73–O94 formed", "bonded_neighbours_Å": {"N124": "C125 1.40, Hf55 2.10, In150 2.41", "H131": "C151 1.31", "In150": "N124 2.41", "C151": "H156 1.08, H131 1.31, C155 1.45, C152 1.45"}, "bader_charges_e": {"N124": -1.39, "H131": 0.29, "In150": 0.68, "C151": -0.18}, "gap_eV": {"r²SCAN+rVV10": 3.0, "HSE06-D3(BJ)": 3.62}, "dipole_e_Å": 0.31}, {"state": "the products on the surface", "energy_eV": 0.43, "lengths_Å": {"H131–C151": 1.1, "In150–N124": 2.29, "N124–H131": 3.91, "In150–C151": 4.67, "In150–C152": 4.96, "In150–C153": 4.33, "In150–C154": 3.43, "In150–C155": 3.66}, "height_of_its_In_above_the_undisturbed_layer's_highest_heavy_atom_Å": -1.9, "bonded_neighbours_Å": {"N124": "C125 1.38, Hf55 2.03, In150 2.29", "H131": "C151 1.10", "In150": "N124 2.29", "C151": "H131 1.10, H156 1.10, C152 1.49, C155 1.49"}, "bader_charges_e": {"N124": -1.45, "H131": 0.07, "In150": 0.69, "C151": 0.01}, "gap_eV": {"r²SCAN+rVV10": 3.08, "HSE06-D3(BJ)": 3.76}, "dipole_e_Å": 0.35}, {"state": "the surface without what leaves", "energy_eV": 0.76, "lengths_Å": {"In150–N124": 2.27}, "height_of_its_In_above_the_undisturbed_layer's_highest_heavy_atom_Å": -2.0, "bonded_neighbours_Å": {"N124": "C125 1.38, Hf55 2.01, In150 2.27", "In150": "N124 2.27"}, "bader_charges_e": {"N124": -1.46, "In150": 0.69}, "gap_eV": {"r²SCAN+rVV10": 3.15, "HSE06-D3(BJ)": 3.79}, "dipole_e_Å": 0.37}]}], "not_searched": ["The clean face's reaction InCp → In* + C₅H₅* wasn't searched here."], "rates": {"celsius": [150, 250, 350], "gas_pressure_Pa": 10, "log10_collisions_with_a_site_per_second": [4.3, 4.2, 4.2], "the_whole_molecule": {"vibrations": "estimated", "entropy_of_adsorption_J_per_mol_K_at_250_C_and_1_bar": -155, "desorption": {"log10_prefactor_per_second_at_250_C": 16.1, "arrhenius_activation_energy_eV_at_250_C": {"r²SCAN+rVV10": 0.55, "rev-vdW-DF2": 0.38, "optB88-vdW": 0.65, "HSE06-D3(BJ)": 0.64, "ωB97M-V": 0.74}, "log10_rate_constant_per_second": {"r²SCAN+rVV10": [9.6, 10.8, 11.7], "rev-vdW-DF2": [11.5, 12.4, 13.0], "optB88-vdW": [8.3, 9.8, 10.8], "HSE06-D3(BJ)": [8.4, 9.9, 10.9], "ωB97M-V": [7.2, 9.0, 10.1], "spread": [4.3, 3.4, 2.9]}}, "log10_share_of_sites_taken_if_it_did_not_react": {"r²SCAN+rVV10": [-5.3, -6.6, -7.5], "rev-vdW-DF2": [-7.2, -8.2, -8.8], "optB88-vdW": [-4.1, -5.6, -6.6], "HSE06-D3(BJ)": [-4.2, -5.7, -6.7], "ωB97M-V": [-3.0, -4.7, -5.9], "spread": [4.2, 3.5, 2.9]}}, "reactions": [{"equation": "O–H* + InCp → O–In* + CpH", "vibrations": "calculated and estimated", "over_its_transition_state_from_the_bound_molecule": {"log10_prefactor_per_second_at_250_C": 12.6, "arrhenius_activation_energy_eV_at_250_C": {"r²SCAN+rVV10": 0.8, "rev-vdW-DF2": 0.75, "optB88-vdW": 0.74, "HSE06-D3(BJ)": 0.79, "ωB97M-V": 1.04}, "log10_rate_constant_per_second": {"r²SCAN+rVV10": [3.1, 4.9, 6.2], "rev-vdW-DF2": [3.8, 5.5, 6.6], "optB88-vdW": [3.8, 5.5, 6.6], "HSE06-D3(BJ)": [3.3, 5.1, 6.3], "ωB97M-V": [0.3, 2.6, 4.2], "spread": [3.5, 2.9, 2.4]}}, "log10_reverse_rate_constant_per_second": {"r²SCAN+rVV10": [3.6, 5.3, 6.5], "rev-vdW-DF2": [3.8, 5.5, 6.7], "optB88-vdW": [2.8, 4.7, 6.0], "HSE06-D3(BJ)": [3.7, 5.4, 6.6], "ωB97M-V": [0.9, 3.2, 4.7], "spread": [2.9, 2.3, 2.0]}, "desorption_of_its_by_product": {"log10_prefactor_per_second_at_250_C": 16.5, "arrhenius_activation_energy_eV_at_250_C": {"r²SCAN+rVV10": 0.49, "rev-vdW-DF2": 0.36, "optB88-vdW": 0.58, "HSE06-D3(BJ)": 0.52, "ωB97M-V": 0.58}, "log10_rate_constant_per_second": {"r²SCAN+rVV10": [10.6, 11.8, 12.5], "rev-vdW-DF2": [12.1, 13.0, "at once"], "optB88-vdW": [9.5, 10.9, 11.8], "HSE06-D3(BJ)": [10.2, 11.4, 12.2], "ωB97M-V": [9.6, 10.9, 11.8], "spread": [2.6, 2.1, null]}}, "log10_chance_that_a_colliding_molecule_reacts_before_it_leaves": {"r²SCAN+rVV10": [-6.4, -5.9, -5.5], "rev-vdW-DF2": [-7.7, -6.9, -6.4], "optB88-vdW": [-4.6, -4.4, -4.2], "HSE06-D3(BJ)": [-5.2, -4.9, -4.6], "ωB97M-V": [-7.0, -6.3, -5.8], "spread": [3.1, 2.5, 2.2]}, "log10_rate_per_site_per_second_if_it_were_the_only_reaction": {"r²SCAN+rVV10": [-2.1, -1.6, -1.3], "rev-vdW-DF2": [-3.5, -2.7, -2.2], "optB88-vdW": [-0.3, -0.1, 0.0], "HSE06-D3(BJ)": [-0.9, -0.6, -0.4], "ωB97M-V": [-2.7, -2.1, -1.6], "spread": [3.2, 2.6, 2.2]}}, {"equation": "[C₆H₅N]H* + InCp → [C₆H₅N]In* + CpH, where the inhibitor's group is in square brackets", "vibrations": "estimated", "over_its_transition_state_from_the_bound_molecule": {"log10_prefactor_per_second_at_250_C": 13.0, "log10_rate_constant_per_second": {"r²SCAN+rVV10": [-6.6, -2.9, -0.3], "rev-vdW-DF2": [-5.3, -1.8, 0.5], "optB88-vdW": [-5.2, -1.7, 0.6], "HSE06-D3(BJ)": [-6.7, -2.9, -0.4], "ωB97M-V": [-10.1, -5.7, -2.7], "spread": [4.9, 4.0, 3.3]}}, "log10_rate_per_site_per_second_if_it_were_the_only_reaction": {"r²SCAN+rVV10": [-11.9, -9.5, -7.8], "rev-vdW-DF2": [-12.6, -10.0, -8.2], "optB88-vdW": [-9.3, -7.4, -6.0], "HSE06-D3(BJ)": [-10.8, -8.6, -7.1], "ωB97M-V": [-13.1, -10.4, -8.6], "spread": [3.8, 3.0, 2.6]}}]}}, "run_times": ["annealing of the layer with the learned potential PET-MAD and D3(BJ), 2 runs (149 to 160 atoms): 426 to 686 s each on 16 vCPUs (AMD EPYC, Intel Xeon).", "search for the precursor's poses on the layer with the learned potential PET-MAD and D3(BJ), 2 runs (160 to 171 atoms): 911 to 1,600 s each on 16 vCPUs (AMD EPYC).", "search for the precursor's reaction in the layer with the learned potential PET-MAD and D3(BJ), 4 runs (160 to 171 atoms): 1,899 to 4,561 s each on 16 vCPUs (AMD EPYC, Intel Xeon).", "r²SCAN+rVV10 relaxation of a molecule in the DFT code, with the learned potential PET-MAD choosing the steps, 2 runs (11 atoms): 29 to 48 s each on 8 vCPUs (AMD EPYC, Intel Xeon).", "r²SCAN+rVV10 single point of a molecule in the DFT code, with a search for lower electronic states, 2 runs (11 atoms): 34 to 53 s each on 8 vCPUs (AMD EPYC).", "r²SCAN+rVV10 relaxation, with the learned potential PET-MAD choosing the steps, 20 runs (149 to 171 atoms): 47 to 336 s each on 16 vCPUs (AMD EPYC, Intel Xeon).", "anneals by molecular dynamics, and relaxations with a learned potential, and not DFT, 6 runs (160 to 171 atoms): 54 to 104 s each on one shared H100.", "r²SCAN+rVV10 single point, with a search for lower electronic states, 16 runs (149 to 171 atoms): 201 to 1,007 s each on 16 vCPUs (AMD EPYC, Intel Xeon).", "r²SCAN+rVV10 search for a saddle in the DFT code, with the learned potential PET-MAD choosing the steps, 4 runs (160 to 171 atoms): 400 to 1,168 s each on 16 vCPUs (AMD EPYC, Intel Xeon).", "rev-vdW-DF2 single point, with a search for lower electronic states, 2 runs (149 to 160 atoms): 88 to 118 s each on 16 vCPUs (AMD EPYC).", "optB88-vdW single point, with a search for lower electronic states, 2 runs (149 to 160 atoms): 100 to 117 s each on 16 vCPUs (AMD EPYC).", "HSE06-D3(BJ) single point, with a search for lower electronic states (160 atoms): 21 s on one H200.", "ωB97M-V single point, with a search for lower electronic states, 2 runs (149 to 160 atoms): 48 to 51 s each on one H200.", "rev-vdW-DF2 single point of a molecule in the DFT code, with a search for lower electronic states, 2 runs (11 atoms): 24 to 32 s each on 8 vCPUs (AMD EPYC).", "optB88-vdW single point of a molecule in the DFT code, with a search for lower electronic states, 2 runs (11 atoms): 17 to 33 s each on 8 vCPUs (AMD EPYC).", "HSE06-D3(BJ) single point of a molecule in the DFT code, with a search for lower electronic states, 2 runs (11 atoms): 21 to 39 s each on 8 vCPUs (AMD EPYC).", "ωB97M-V single point of a molecule in the DFT code, with a search for lower electronic states, 2 runs (11 atoms): 65 to 68 s each on 8 vCPUs (AMD EPYC).", "rev-vdW-DF2 single points on 7 structures in the DFT code, with a search for lower electronic states, 2 runs (160 to 171 atoms): 653 to 1,981 s each on 16 vCPUs (AMD EPYC, Intel Xeon).", "optB88-vdW single points on 7 structures in the DFT code, with a search for lower electronic states, 2 runs (160 to 171 atoms): 1,347 to 1,491 s each on 16 vCPUs (Intel Xeon).", "HSE06-D3(BJ) single points on 7 structures in the DFT code, with a search for lower electronic states, 2 runs (160 to 171 atoms): 8,018 to 11,709 s each on 16 vCPUs (Intel Xeon).", "ωB97M-V single points on 7 structures in the DFT code, with a search for lower electronic states, 2 runs (160 to 171 atoms): 11,209 to 40,382 s each on 16 vCPUs (AMD EPYC, Intel Xeon).", "HSE06-D3(BJ) single point, with a search for lower electronic states (149 atoms): 21 s on one H100.", "r²SCAN+rVV10 force constants by finite differences in the DFT code, 2 runs (149 to 160 atoms): 641 to 2,593 s each on 16 vCPUs (Intel Xeon).", "r²SCAN+rVV10 force constants by finite differences in the DFT code (11 atoms): 579 s on 8 vCPUs (Intel Xeon)."]}